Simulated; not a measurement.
{"formula": "MoO2", "space_group": "P2_1/c", "property": "relaxed structure and ground state", "method": {"name": "MS2", "program": "VASP 6.6.1", "in_general": "The crystal is relaxed with density functional theory in VASP, a plane-wave PAW code, using MS2, a meta-GGA functional, with spin. DFT starts from a learned potential's guess (PET-MAD or PET-OMat) where that lies near the starting structure, and from the starting structure too where the guess goes far. A few collinear magnetic orders are tried wherever a moment survives, and the relaxation keeps the starting symmetry unless such an order lowers it. All this is at 0 K, for perfectly ordered crystals, without zero-point energy, spin–orbit coupling, a Hubbard U or long-range dispersion forces. VASP gives the energies, forces and stresses, and our own optimiser moves the atoms and the cell, with the stress corrected for the finite cutoff. In our tests, runs on one structure settled in states up to 0.17 eV per atom apart, and volumes were up to 8% too small."}, "structure": {"cell": {"a": 5.534, "b": 4.869, "c": 5.633, "beta": 120.23}, "sites": [["Mo", "4e", 0.2306, 0.0077, 0.2141], ["O", "4e", 0.1123, 0.7174, 0.3773], ["O", "4e", 0.3902, 0.1972, 0.5921]], "relaxed_in": "MS2", "starting_structure": "a calculated one from the Materials Project", "before_relaxation": {"space_group": "P2_1/c", "cell": {"a": 5.541, "b": 4.869, "c": 5.641, "beta": 120.18}, "sites": [["Mo", "4e", 0.2299, 0.0078, 0.2132], ["O", "4e", 0.1118, 0.719, 0.3777], ["O", "4e", 0.3906, 0.1979, 0.5917]]}}, "values": {"volume_Å3_per_atom": 10.93, "density_g_per_cm3": 6.48, "formation_energy_eV_per_atom": -1.967, "band_gap_eV": 0.0, "magnetic_order": "none"}, "notes_on_the_results": {"notes": ["Relaxed MoO₂: space group P2_1/c, 12 atoms in the primitive cell, 10.93 Å³ per atom, 6.48 g/cm³", "Neighbours: Mo has 6 O at 1.97 to 2.07 Å and 1 Mo at 2.48 Å [MoO₆ octahedron, angles 83 to 103°]. O1 has 3 Mo (1 at 1.97, 1 at 1.98 and 1 at 1.99 Å). O2 has 3 Mo (1 at 1.98 and 2 at 2.07 Å).", "Formation energy: −1.967 eV per atom, from bcc Mo (space group Im-3m) and O₂ molecules.", "Magnetism: no moments. No lower state came from starting with parallel or opposed spins.", "Band gap (MS2): none, so it is a metal. Its electrons could fill whole bands, but these overlap the next by at least 0.94 eV. The density of states at the Fermi level, averaged over about 0.1 eV, is 0.17 per eV per atom."]}, "run_times": {"this_calculation": ["VASP, MS2 single point, 6 runs (12 atoms, light settings): from 1.7 min (96 k-points) to 9.8 min (96 k-points, spin-polarised) on 4 vCPUs, summing to 25 min.", "VASP, MS2 single point, 4 runs: from 98 s (12 atoms, 96 k-points, spin-polarised, light settings) to 10 min (24 atoms, 48 k-points, spin-polarised, light settings) on 16 vCPUs, summing to 20 min.", "The learned potential PET-OMat, finite-difference Hessian to precondition DFT's relaxation, 2 runs (12 atoms): 8 to 10 s each on 4 vCPUs.", "VASP, MS2 relaxation, 2 runs (12 atoms): 5.0 min (144 k-points, 5 steps) and 5.8 min (336 k-points, 3 steps) on 16 vCPUs.", "VASP, MS2 single point with band energies (12 atoms, 320 k-points, bands at 281 k-points): 10 min on 16 vCPUs (AMD EPYC).", "Together these used 12 vCPU-hours."]}}